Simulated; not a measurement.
{"material": "SrSn₀.₅Ti₀.₅O₃/AgTaO₃ on PrScO₃(001)", "family": "junctions of perovskite oxides", "design": {"substrate": "PrScO3", "face": "001", "first": "SrSn0.5Ti0.5O3", "second": "AgTaO3"}, "junction": "SrSn₀.₅Ti₀.₅O₃/AgTaO₃ on PrScO₃(001)", "structure": "perovskite", "substrate": "PrScO₃", "face": "(001)", "method": {"program": "dft", "version": "0.2.0 for most permittivities and relaxations of superlattices", "settings": "PAW at 520 eV. Each layer is relaxed in r²SCAN as a strained bulk crystal. Its band edges are those of a dielectric-dependent hybrid, which is PBE0 with its share of exact exchange set once to the inverse of the layer's electronic permittivity in r²SCAN. r²SCAN adds the shifts from a finer k-mesh and from spin–orbit coupling. The potentials at the atoms of an r²SCAN superlattice line up the two layers, whose middles are held while the interfaces relax, and the barriers are the mean of its two interfaces'."}, "check_against_measurements": {"summary": "The barrier for holes was compared with five measured junctions (Schafranek et al., 2011; Treske et al., 2015; Baniecki et al., 2017; Kim et al., 2019; Hoffmann et al., 2026), which are too few for a verdict. Two of the five are photoemission values that their authors think 0.3 and 0.4 eV too small, and two more junctions were left out since laboratories disagree. Its mean error was 0.58 eV in a value, more than the measured values' mean size of 0.34 eV, and 0.43 eV in a change between two junctions, which beats predicting no change (0.73 eV) only through one of the five. Two barriers calculated as 1.1 eV were measured as 0.16 and 0.30 eV, and one calculated as −0.54 eV as 0.15 eV. HSE06, which hadn't been chosen beforehand, did better on the same five, with 0.37 eV in a value and 0.16 eV in a change. The barrier for electrons did worse than predicting no change, with a mean error of 1.2 eV on six junctions, whose values were derived from valence offsets and gaps, or from tunnelling fits that their authors call underestimates (Kim et al., 2017 and 2019; Cho et al., 2021). Alloys and the gaps are unchecked.", "properties": {"barrier for holes": {"bar": "missed, with too few cases, an error in a change of 0.43 eV, against a bar of 0.35 and 0.73 for predicting no change, and an error in a value of 0.58 eV, against a bar of 0.17", "least_change_taken_as_resolved": "0.75 eV"}}, "failed": {"barrier for electrons": "an error in a change of 0.83 eV, against a bar of 0.13 and 0.27 for predicting no change"}}, "warnings": "An alloy is one small ordered cell, the interfaces are undoped, and the atoms don't vibrate. Whether a layer could be grown, or would relax its strain, separate or take another structure, is untested. Each bulk layer keeps a centre of inversion, so a ferroelectric is calculated unpolarised. The superlattice's free planes can polarise. In five junctions with a titanate, barring their moves in the plane changed the r²SCAN line-up by up to 0.05 eV. Relaxed in the DFT code's r²SCAN, eleven alloys' lattice constants lay from 0.1% below to 0.8% above the interpolated ones, so an alloy's strains can be out by that much. Two B cations in equal amounts are in rock-salt order, whose gap may be far from a random alloy's. The layers share an AO plane at one interface and a BO₂ plane at the other, and the barriers are the mean of the two. Those planes leave no charge even where the cations' valences differ, so any electron gas is left out.", "definitions": "The barrier for electrons is the second layer's conduction edge less the first's, and that for holes is the first's valence edge less the second's. Of the four methods, the last is the result, and the only one that the check against measurements speaks of. The substrate only sets the lattice in the plane. Strain is positive under tension, against a lattice that in an alloy is interpolated linearly between calculated ones.", "barriers_from_the_first_layer_into_the_second_eV": {"r²SCAN": {"electrons": -0.731, "holes": -0.513}, "HSE06": {"electrons": -0.787, "holes": -0.528}, "dielectric-dependent hybrid": {"electrons": -0.91, "holes": -0.828}, "that hybrid with spin–orbit coupling": {"electrons": -0.928, "holes": -0.913}}, "calculated_alignment": "straddling (type I)", "layers": [{"material": "SrSn₀.₅Ti₀.₅O₃", "is_an_ordered_model_of_an_alloy": true, "strains_along_the_cell_vectors_in_the_plane_percent": [1.51, 1.51], "principal_strains_in_the_plane_percent": [1.51, 1.51], "strain_along_the_growth_percent": -1.15, "mean_bonds_A": {"Sn–O": 2.061, "Ti–O": 1.971}, "mean_B_O_B_angles_degrees": {"in the plane": 167.6, "across the plane": 162.2}, "electronic_permittivity_r2scan": 4.57, "share_of_exact_exchange": 0.219, "orbitals_of_the_edges_r2scan": {"valence": {"O 2p": 0.999}, "conduction": {"O 2s": 0.099, "O 2p": 0.069, "Sn 5s": 0.194, "Ti 4s": 0.006, "Ti 3d": 0.63}}, "gap_eV": {"r²SCAN": 3.458, "HSE06": 4.56, "dielectric-dependent hybrid": 5.013, "that hybrid with spin–orbit coupling": 5.014}, "structure_before_relaxing_A": {"symbols": ["O", "O", "O", "O", "O", "O", "O", "O", "O", "O", "O", "O", "Sn", "Ti", "Ti", "Sn", "Sr", "Sr", "Sr", "Sr"], "cell": [[5.708, 0.0, 0.0], [0.0, 5.708, 0.0], [0.0, 0.0, 7.881728]], "positions": [[1.2843, 1.5697, -0.197021], [4.1383, 1.2843, 0.197021], [1.5697, 4.4237, -0.197021], [4.4237, 4.1383, 0.197021], [0.285431, 0.0, 1.970432], [2.568569, 2.854, 1.970432], [1.2843, 1.5697, 4.137886], [4.1383, 1.2843, 3.743843], [1.5697, 4.4237, 4.137886], [4.4237, 4.1383, 3.743843], [-0.285431, 0.0, 5.911296], [3.139431, 2.854, 5.911296], [0.0, 0.0, 0.0], [2.854, 2.854, 0.0], [0.0, 0.0, 3.940864], [2.854, 2.854, 3.940864], [2.854, 0.0, 1.970432], [0.0, 2.854, 1.970432], [2.854, 0.0, 5.911296], [0.0, 2.854, 5.911296]]}, "structure_after_relaxing_A": {"symbols": ["O", "O", "O", "O", "O", "O", "O", "O", "O", "O", "O", "O", "Sn", "Ti", "Ti", "Sn", "Sr", "Sr", "Sr", "Sr"], "cell": [[5.708, 0.0, 0.0], [0.0, 5.708, 0.0], [-0.000898, 0.0, 7.861671]], "positions": [[1.457959, 1.458002, 7.642933], [4.248105, 1.457069, 0.218753], [1.458997, 4.250931, 7.642918], [4.249142, 4.249998, 0.218738], [0.306998, 0.000202, 2.012614], [2.546553, 2.854202, 1.918222], [1.393656, 1.396931, 4.149588], [4.312408, 1.395998, 3.712097], [1.394693, 4.312002, 4.149574], [4.313446, 4.311069, 3.712082], [5.400104, -0.000202, 5.849057], [3.160549, 2.853798, 5.943449], [-0.0, 0.0, -0.0], [2.854, 2.854, -0.0], [-0.000449, 0.0, 3.930835], [2.853551, 2.854, 3.930835], [2.868423, -0.000564, 1.965462], [-0.014873, 2.853436, 1.965373], [2.838678, 0.000564, 5.896208], [0.013974, 2.854564, 5.896298]]}}, {"material": "AgTaO₃", "is_an_ordered_model_of_an_alloy": false, "strains_along_the_cell_vectors_in_the_plane_percent": [2.77, 2.77], "principal_strains_in_the_plane_percent": [2.77, 2.77], "strain_along_the_growth_percent": -1.22, "mean_bonds_A": {"Ta–O": 2.01}, "mean_B_O_B_angles_degrees": {"in the plane": 167.2, "across the plane": 160.0}, "electronic_permittivity_r2scan": 5.95, "share_of_exact_exchange": 0.168, "orbitals_of_the_edges_r2scan": {"valence": {"O 2p": 0.632, "Ag 4d": 0.368}, "conduction": {"Ta 5d": 0.999}}, "gap_eV": {"r²SCAN": 2.214, "HSE06": 3.244, "dielectric-dependent hybrid": 3.276, "that hybrid with spin–orbit coupling": 3.173}, "structure_before_relaxing_A": {"symbols": ["O", "O", "O", "O", "O", "O", "O", "O", "O", "O", "O", "O", "Ta", "Ta", "Ta", "Ta", "Ag", "Ag", "Ag", "Ag"], "cell": [[5.708, 0.0, 0.0], [0.0, 5.708, 0.0], [0.0, 0.0, 7.726166]], "positions": [[1.2843, 1.5697, -0.193167], [4.1383, 1.2843, 0.193167], [1.5697, 4.4237, -0.193167], [4.4237, 4.1383, 0.193167], [0.28538, 0.0, 1.931542], [2.56862, 2.854, 1.931542], [1.2843, 1.5697, 4.056251], [4.1383, 1.2843, 3.669916], [1.5697, 4.4237, 4.056251], [4.4237, 4.1383, 3.669916], [-0.28538, 0.0, 5.794625], [3.13938, 2.854, 5.794625], [0.0, 0.0, 0.0], [2.854, 2.854, 0.0], [0.0, 0.0, 3.863083], [2.854, 2.854, 3.863083], [2.854, 0.0, 1.931542], [0.0, 2.854, 1.931542], [2.854, 0.0, 5.794625], [0.0, 2.854, 5.794625]]}, "structure_after_relaxing_A": {"symbols": ["O", "O", "O", "O", "O", "O", "O", "O", "O", "O", "O", "O", "Ta", "Ta", "Ta", "Ta", "Ag", "Ag", "Ag", "Ag"], "cell": [[5.708, 0.0, 0.0], [0.0, 5.708, 0.0], [0.0, 0.0, 7.757847]], "positions": [[1.426796, 1.42719, 7.531257], [4.280796, 1.42681, 0.22659], [1.427204, 4.28119, 7.531257], [4.281204, 4.28081, 0.22659], [0.341435, 9.6e-05, 1.939462], [2.512565, 2.854096, 1.939462], [1.426796, 1.42719, 4.105514], [4.280796, 1.42681, 3.652333], [1.427204, 4.28119, 4.105514], [4.281204, 4.28081, 3.652333], [5.366565, -9.6e-05, 5.818385], [3.195435, 2.853904, 5.818385], [0.0, 0.0, 0.0], [2.854, 2.854, 0.0], [0.0, 0.0, 3.878923], [2.854, 2.854, 3.878923], [2.879116, -3.2e-05, 1.939462], [-0.025116, 2.853968, 1.939462], [2.828884, 3.2e-05, 5.818385], [0.025116, 2.854032, 5.818385]]}}], "superlattice": {"thicknesses_A": {"AgTaO₃": 21.3, "SrSn₀.₅Ti₀.₅O₃": 25.6}, "atoms_held": [1, 3, 6, 8, 11, 14, 17, 20, 23, 26, 29, 31, 34, 36, 39, 42, 45, 48, 51, 53, 56, 59, 63, 66, 70, 73, 76, 79, 82, 85, 89, 92, 95, 98, 102, 105, 108, 111, 115, 118], "structure_before_relaxing_A": {"symbols": ["O", "O", "O", "O", "O", "O", "O", "O", "O", "O", "O", "O", "O", "O", "O", "O", "O", "O", "O", "O", "O", "O", "O", "O", "O", "O", "O", "O", "O", "O", "O", "O", "O", "Ta", "Ta", "Ta", "Ta", "Ta", "Ta", "Ta", "Ta", "Ta", "Ta", "Ta", "Ag", "Ag", "Ag", "Ag", "Ag", "Ag", "Ag", "Ag", "Ag", "Ag", "Ag", "O", "O", "O", "O", "O", "O", "O", "O", "O", "O", "O", "O", "O", "O", "O", "O", "O", "O", "O", "O", "O", "O", "O", "O", "O", "O", "O", "O", "O", "O", "O", "O", "O", "O", "O", "O", "O", "O", "O", "Sn", "Sn", "Sn", "Ti", "Ti", "Ti", "Ti", "Ti", "Ti", "Ti", "Sn", "Sn", "Sn", "Sr", "Sr", "Sr", "Sr", "Sr", "Sr", "Sr", "Sr", "Sr", "Sr", "Sr", "Sr", "Sr"], "cell": [[5.708, 0.0, 0.0], [0.0, 5.708, 0.0], [-0.002918, 0.0, 46.88451]], "positions": [[1.423878, 1.42719, 46.65792], [1.426796, 1.42719, 7.531257], [1.426796, 1.42719, 15.289104], [4.280796, 1.42681, 7.984437], [4.280796, 1.42681, 15.742284], [1.424285, 4.28119, 46.65792], [1.427204, 4.28119, 7.531257], [1.427204, 4.28119, 15.289104], [4.281204, 4.28081, 7.984437], [4.281204, 4.28081, 15.742284], [0.341435, 9.6e-05, 1.939462], [0.341435, 9.6e-05, 9.697309], [0.341435, 9.6e-05, 17.455156], [2.512565, 2.854096, 1.939462], [2.512565, 2.854096, 9.697309], [2.512565, 2.854096, 17.455156], [1.426796, 1.42719, 4.105514], [1.426796, 1.42719, 11.863361], [1.426796, 1.42719, 19.621208], [4.280796, 1.42681, 3.652333], [4.280796, 1.42681, 11.41018], [4.280796, 1.42681, 19.168027], [1.427204, 4.28119, 4.105514], [1.427204, 4.28119, 11.863361], [1.427204, 4.28119, 19.621208], [4.281204, 4.28081, 3.652333], [4.281204, 4.28081, 11.41018], [4.281204, 4.28081, 19.168027], [5.366565, 5.707904, 5.818385], [5.366565, 5.707904, 13.576232], [3.195435, 2.853904, 5.818385], [3.195435, 2.853904, 13.576232], [3.195435, 2.853904, 21.334079], [0.0, 0.0, 0.0], [0.0, 0.0, 7.757847], [0.0, 0.0, 15.515694], [2.854, 2.854, 7.757847], [2.854, 2.854, 15.515694], [0.0, 0.0, 3.878923], [0.0, 0.0, 11.63677], [0.0, 0.0, 19.394617], [2.854, 2.854, 3.878923], [2.854, 2.854, 11.63677], [2.854, 2.854, 19.394617], [2.879116, 5.707968, 1.939462], [2.879116, 5.707968, 9.697309], [2.879116, 5.707968, 17.455156], [5.682884, 2.853968, 1.939462], [5.682884, 2.853968, 9.697309], [5.682884, 2.853968, 17.455156], [2.828884, 3.2e-05, 5.818385], [2.828884, 3.2e-05, 13.576232], [0.025116, 2.854032, 5.818385], [0.025116, 2.854032, 13.576232], [0.025116, 2.854032, 21.334079], [1.458633, 1.458002, 23.080759], [1.457735, 1.458002, 30.94243], [1.456837, 1.458002, 38.804101], [4.247881, 1.457069, 23.51825], [4.246983, 1.457069, 31.379921], [4.246085, 1.457069, 39.241592], [4.248105, 1.457069, 0.218753], [1.459671, 4.250931, 23.080744], [1.458773, 4.250931, 30.942415], [1.457875, 4.250931, 38.804086], [4.248918, 4.249998, 23.518235], [4.24802, 4.249998, 31.379906], [4.247122, 4.249998, 39.241577], [4.249142, 4.249998, 0.218738], [0.306774, 0.000202, 25.312111], [0.305876, 0.000202, 33.173782], [0.304978, 0.000202, 41.035453], [2.546329, 2.854202, 25.217719], [2.545431, 2.854202, 33.07939], [2.544533, 2.854202, 40.941061], [1.393432, 1.396931, 27.449085], [1.392534, 1.396931, 35.310756], [1.391636, 1.396931, 43.172427], [4.312184, 1.395998, 27.011594], [4.311286, 1.395998, 34.873265], [4.310388, 1.395998, 42.734936], [1.394469, 4.312002, 27.449071], [1.393571, 4.312002, 35.310742], [1.392673, 4.312002, 43.172413], [4.313222, 4.311069, 27.011579], [4.312324, 4.311069, 34.87325], [4.311426, 4.311069, 42.734921], [5.400778, 5.707798, 21.286883], [5.39988, 5.707798, 29.148554], [5.398982, 5.707798, 37.010225], [5.398084, 5.707798, 44.871896], [3.160325, 2.853798, 29.242946], [3.159427, 2.853798, 37.104617], [3.158529, 2.853798, 44.966288], [-0.000224, 0.0, 23.299497], [-0.001122, 0.0, 31.161168], [-0.00202, 0.0, 39.022839], [2.853776, 2.854, 23.299497], [2.852878, 2.854, 31.161168], [2.85198, 2.854, 39.022839], [2.854, 2.854, 0.0], [-0.000673, 0.0, 27.230332], [-0.001571, 0.0, 35.092003], [-0.002469, 0.0, 42.953674], [2.853327, 2.854, 27.230332], [2.852429, 2.854, 35.092003], [2.851531, 2.854, 42.953674], [2.868199, 5.707436, 25.264959], [2.867301, 5.707436, 33.12663], [2.866403, 5.707436, 40.988301], [5.692903, 2.853436, 25.26487], [5.692005, 2.853436, 33.126541], [5.691107, 2.853436, 40.988212], [2.839352, 0.000564, 21.334034], [2.838454, 0.000564, 29.195705], [2.837556, 0.000564, 37.057376], [2.836658, 0.000564, 44.919047], [0.01375, 2.854564, 29.195795], [0.012852, 2.854564, 37.057466], [0.011954, 2.854564, 44.919137]]}, "structure_after_relaxing_A": {"symbols": ["O", "O", "O", "O", "O", "O", "O", "O", "O", "O", "O", "O", "O", "O", "O", "O", "O", "O", "O", "O", "O", "O", "O", "O", "O", "O", "O", "O", "O", "O", "O", "O", "O", "Ta", "Ta", "Ta", "Ta", "Ta", "Ta", "Ta", "Ta", "Ta", "Ta", "Ta", "Ag", "Ag", "Ag", "Ag", "Ag", "Ag", "Ag", "Ag", "Ag", "Ag", "Ag", "O", "O", "O", "O", "O", "O", "O", "O", "O", "O", "O", "O", "O", "O", "O", "O", "O", "O", "O", "O", "O", "O", "O", "O", "O", "O", "O", "O", "O", "O", "O", "O", "O", "O", "O", "O", "O", "O", "O", "Sn", "Sn", "Sn", "Ti", "Ti", "Ti", "Ti", "Ti", "Ti", "Ti", "Sn", "Sn", "Sn", "Sr", "Sr", "Sr", "Sr", "Sr", "Sr", "Sr", "Sr", "Sr", "Sr", "Sr", "Sr", "Sr"], "cell": [[5.708, 0.0, 0.0], [0.0, 5.708, 0.0], [-0.002918, 0.0, 46.88451]], "positions": [[1.393181, 1.404459, 46.61112], [1.426796, 1.42719, 7.531257], [1.449383, 1.418679, 15.26938], [4.280796, 1.42681, 7.984437], [4.309012, 1.436899, 15.754192], [1.392534, 4.302252, 46.610534], [1.427204, 4.28119, 7.531257], [1.439617, 4.278167, 15.270016], [4.281204, 4.28081, 7.984437], [4.298349, 4.281486, 15.754257], [0.341024, -0.001144, 1.95449], [0.341435, 9.6e-05, 9.697309], [0.365242, -0.000539, 17.44287], [2.519162, 2.854609, 1.91815], [2.512565, 2.854096, 9.697309], [2.495347, 2.851709, 17.44174], [1.396269, 1.434724, 4.106305], [1.426796, 1.42719, 11.863361], [1.442395, 1.407714, 19.63333], [4.254585, 1.419167, 3.637727], [4.280796, 1.42681, 11.41018], [4.248159, 1.3954, 19.171094], [1.401718, 4.279051, 4.107739], [1.427204, 4.28119, 11.863361], [1.4481, 4.300852, 19.631196], [4.259276, 4.285201, 3.637984], [4.281204, 4.28081, 11.41018], [4.255763, 4.300551, 19.170012], [5.363219, 5.707545, 5.820047], [5.366565, 5.707904, 13.576232], [3.187289, 2.852703, 5.809638], [3.195435, 2.853904, 13.576232], [3.171044, 2.852592, 21.312638], [0.125731, -8.7e-05, 0.020969], [-0.0, 0.0, 7.757847], [0.175059, -0.001215, 15.474045], [2.854, 2.854, 7.757847], [3.027625, 2.85413, 15.546935], [-0.187458, 0.000678, 3.866065], [-0.0, 0.0, 11.63677], [-0.126073, -0.003858, 19.346158], [2.666824, 2.855545, 3.875148], [2.854, 2.854, 11.63677], [2.718717, 2.850466, 19.427647], [2.863213, 5.708185, 1.895625], [2.879116, 5.707968, 9.697309], [2.882882, 5.70706, 17.393098], [5.68926, 2.853061, 1.929121], [5.682884, 2.853968, 9.697309], [5.715124, 2.851334, 17.474992], [2.770231, 0.002761, 5.808393], [2.828884, 3.2e-05, 13.576232], [-0.045088, 2.854189, 5.839324], [0.025116, 2.854032, 13.576232], [-0.044925, 2.852231, 21.507907], [1.463672, 1.437237, 23.114102], [1.457735, 1.458002, 30.94243], [1.459326, 1.457338, 38.816944], [4.198354, 1.433622, 23.530505], [4.246983, 1.457069, 31.379921], [4.24857, 1.458317, 39.250891], [4.267193, 1.434409, 0.140035], [1.452441, 4.255605, 23.109243], [1.458773, 4.250931, 30.942415], [1.45812, 4.249738, 38.816236], [4.18932, 4.280317, 23.528706], [4.24802, 4.249998, 31.379906], [4.247354, 4.250962, 39.25068], [4.266085, 4.274498, 0.138081], [0.282568, -0.003686, 25.311258], [0.305876, 0.000202, 33.173782], [0.297598, -0.000702, 41.050079], [2.540573, 2.854275, 25.217944], [2.545431, 2.854202, 33.07939], [2.553496, 2.854457, 40.961234], [1.392255, 1.394229, 27.44392], [1.392534, 1.396931, 35.310756], [1.389229, 1.393797, 43.18658], [4.307386, 1.399472, 27.013287], [4.311286, 1.395998, 34.873265], [4.312779, 1.392618, 42.773075], [1.392261, 4.313248, 27.446112], [1.393571, 4.312002, 35.310742], [1.392095, 4.316535, 43.187367], [4.307252, 4.308222, 27.014895], [4.312324, 4.311069, 34.87325], [4.314831, 4.313196, 42.774029], [5.392274, 5.706801, 21.28013], [5.39664, 5.708491, 29.148393], [5.398982, 5.707798, 37.010225], [5.419724, 5.707762, 44.928628], [3.157532, 2.853116, 29.245438], [3.159427, 2.853798, 37.104617], [3.129167, 2.852859, 44.997226], [-0.024911, -0.001548, 23.295686], [-0.001122, 0.0, 31.161168], [-0.001162, 8.9e-05, 39.028501], [2.829976, 2.852374, 23.321845], [2.852878, 2.854, 31.161168], [2.853831, 2.854247, 39.031289], [3.018707, 2.854957, 0.064605], [-0.013068, -0.000331, 27.225755], [-0.001571, 0.0, 35.092003], [0.015679, 1.3e-05, 42.970428], [2.846897, 2.853967, 27.233887], [2.852429, 2.854, 35.092003], [2.856558, 2.854101, 42.982129], [2.842033, 5.709266, 25.279068], [2.867301, 5.707436, 33.12663], [2.87336, 5.707975, 41.007659], [5.676225, 2.85512, 25.22323], [5.692005, 2.853436, 33.126541], [5.691919, 2.853841, 41.005906], [2.806336, -0.00344, 21.431381], [2.833756, 0.000177, 29.194554], [2.837556, 0.000564, 37.057376], [2.89238, 8.3e-05, 44.95892], [0.011253, 2.85395, 29.188047], [0.012852, 2.854564, 37.057466], [0.03412, 2.854621, 44.946329]]}}, "run_times": ["r²SCAN relaxation of a strained layer in the DFT code, 4 runs (20 atoms): 21 to 138 s each on 16 vCPUs (AMD EPYC, Intel Xeon).", "r²SCAN bands and permittivity of a strained layer in the DFT code, 2 runs (20 atoms): 118 to 132 s each on 16 vCPUs (AMD EPYC, Intel Xeon).", "r²SCAN, HSE06, dielectric-dependent hybrid and spin–orbit levels of a strained layer in the DFT code, 2 runs (20 atoms): 105 to 106 s each on 16 vCPUs (AMD EPYC).", "r²SCAN relaxation of the superlattice (120 atoms): 497 s on 16 vCPUs (Intel Xeon)."]}